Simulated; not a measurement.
{"formula": "Cs3Bi2Br9", "space_group": "P-3m1", "property": "the gap in a hybrid whose share of exact exchange follows the crystal's screening", "method": {"name": "a dielectric-dependent hybrid, starting from the crystal as relaxed in r²SCAN+rVV10", "program": "dft", "run_in": "DD-r²SCANH with spin–orbit coupling", "in_general": "DD-r²SCANH is r²SCAN with a share 1/ε∞ of exact exchange at every range. Elements beyond Ni bring spin–orbit coupling, except beside some lanthanides. Zero-point motion, narrowing wide gaps by up to 1 eV, is omitted. Allowing for both, over 39 solids (Riemelmoser et al., 2026, Nat. Commun. 17, 8323) its mean error was 0.1 eV for gaps under 4.5 eV and 0.4 above. HSE06 rivals it only below 2 eV. The DFT code gives the permittivity and the levels, and our own scripts find the band edges among them.", "caveats": ["This hybrid has no fitted number, but its authors chose r²SCAN as its base by agreement with measured band gaps, and this crystal may have been among those compared."]}, "structure": {"cell": {"a": 7.896, "c": 9.798}, "sites": [["Cs", "1a", 0, 0, 0], ["Cs", "2d", "1/3", "2/3", 0.336], ["Bi", "2d", "1/3", "2/3", 0.8068], ["Br", "3e", 0.5, 0, 0], ["Br", "6i", 0.1638, 0.8362, 0.6593]], "relaxed_in": "r²SCAN+rVV10", "starting_structure": "a measured one from the Crystallography Open Database"}, "values": {"band_gap_by_DD-r²SCANH_in_eV": 3.07, "excess_of_the_least_direct_gap_over_the_band_gap_by_DD-r²SCANH_in_eV": 0.19, "electronic_permittivity_by_r²SCAN": 3.89}, "notes_on_the_results": {"notes": ["The DFT code calculated the crystal as relaxed in r²SCAN+rVV10, with no atom moved, in the dielectric-dependent hybrid DD-r²SCANH, which here is r²SCAN with 25.7% exact exchange at every range.", "That share is the inverse of the electronic permittivity, which by perturbation theory in r²SCAN is 3.89, the mean of the principal values 3.88, 3.89 and 3.89.", "Band gap in DD-r²SCANH, with spin–orbit coupling: 3.07 eV, indirect, from a point near k = (0.11, 0.11, 0) to A. The least direct gap is 3.26 eV, at Γ. Without the coupling the band gap is 4.04 eV. The change that the coupling makes was found on a coarser k-mesh. Here k is in the reciprocal axes of the conventional cell."]}, "run_times": {"this_calculation": ["r²SCAN DFPT permittivity and Born charges with their ground state (14 atoms, 36 k-points, further k-points of its own for the field's response): 14 s on 16 vCPUs (AMD EPYC).", "r²SCAN-based global hybrid single point with band energies, 2 runs (14 atoms): 2.0 min (9 k-points, bands at 6 k-points) and 3.6 min (18 k-points, bands at 4 k-points) on 16 vCPUs (AMD EPYC).", "r²SCAN+SOC single point with band energies (14 atoms, 18 k-points, with a search for the band edges over many further k-points): 28 s on 16 vCPUs (AMD EPYC).", "r²SCAN-based global hybrid+SOC single point with band energies (14 atoms, 9 k-points, bands at 3 k-points): 3.6 min on 32 vCPUs (AMD EPYC).", "Together these used 3.6 vCPU-hours."]}}